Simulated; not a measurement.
{"material": "RhGe4", "space_group": "P3_121 (152)", "method": "Plane-wave PAW DFT in our DFT code, on a perfect, fully ordered crystal, which may really be disordered, or stable only at another pressure or temperature. The main method, r²SCAN, relaxed it at 0 K within its space group, and searched its primitive cell for a lower electronic or magnetic state. Its Fermi surface is in r²SCAN, PBEsol, LAK (the meta-GGA of Lebeda, Aschebrock and Kümmel), HSE06 and r²SCAN with spin–orbit coupling, all from that structure and any moments, with no further search. Spin–orbit coupling is left out unless it's named. The interpolated bands were cut into sheets at a row of energies, for a thermal mean at 295 K, and Chambers's formula was summed over the electrons' semiclassical orbits on them, without magnetic breakdown. Except in any section on phonons, the scattering isn't calculated. Every state is assumed to have either the same mean free path λ or the same relaxation time, whose size then cancels from the weak-field Hall coefficient. In r²SCAN with spin–orbit coupling the sheets are the program's coarser ones, since the run with the usual ones failed. The Hall tensors for assumed scattering in r²SCAN with spin–orbit coupling, at 295 K, and any bands' parts of them, come instead from further runs, in which our own code summed the weak-field limit of Chambers's formula over the sheets' triangles, with no orbits. Those sheets were cut at the usual accuracy, though in r²SCAN with spin–orbit coupling without the program's optional refinement.", "definitions": "The Hall tensor R is that of E = (R B) × J, and is negative for electrons. Its mean is a third of its trace. The Hall density is 1/|eR|, from that mean, and counts the carriers only for a single round pocket. ρλ is the resistivity times an equal path, and its mean is that of the mean conductivity. The Hall mobility is the size of the mean R over the mean resistivity, so in an anisotropic metal it mixes directions. It's left out where the anisotropy is extreme, or puts it above the mobility for every choice of axes. The ballistic conductance is per area of the named plane. x lies along a, y in the plane of a and b, and z at right angles to both.", "tests": "Our tests, as shares of a Hall tensor's largest component (or of 0.5e-10 m³/C, if that is more), for assumed scattering: in the main method, finer meshes and sheets moved about 4,000 metals' tensors at 0 K by a median 0.3%, about one in 100 by over 10%, and the worst by 56%. Our own sum over the triangles stands in for the orbits where the usual sheets failed, where ρλ differs over tenfold between directions, or where the tensors at 0 and 295 K lie very far apart. In PBEsol, VASP with BoltzTraP2 repeated 131 cells of up to 8 atoms within a median 2.5% for equal paths and 5% for equal times, though a tenth were over about 20% off, and the worst 73%. The finer settings moved the mean transverse magnetoresistance at 100 T nm by a median 0.3% of itself and up to 20%, where it's over 0.001%. HSE06's k-mesh is twice as coarse as the others', and neither it nor the phonons' meshes were tested.", "lab_check": "Our Hall coefficients missed their lab check, which was fixed beforehand for equal paths. In 15 nonmagnetic compounds at room temperature, two of them silicides and none an aluminide, the main method's differed from the measured ones by a median 59%, with one sign wrong, and 5 of 14 elements' signs were wrong too. For equal times the compounds' differed by 57%, with no sign wrong. With the phonons' own scattering they differed by 39%, with no sign wrong, in the 14 that gave a value. Most of the measurements are of films or were read off figures, and three doubtful ones were left out. Other studies of three of our worst misses, which we looked for only afterwards, differ from those used by up to tenfold and lie nearer to ours, so these figures may overstate our errors up to twofold.", "series": ["The Ge–Rh system: Hall coefficients"], "doubts": ["Some of these results are doubtful; see the notes after them."], "with_the_phonons'_scattering": "Its phonons weren't calculated, so its stability is unchecked too.", "Hall_coefficient_at_295_K_for_assumed_scattering_1e-10_m3_C": {"r²SCAN": {"equal_mean_free_paths": {"field along a": 7.25, "field along c": 22.5, "mean": 12.3}, "equal_relaxation_times": {"field along a": 11.3, "field along c": 24.0, "mean": 15.5}}, "PBEsol": {"equal_mean_free_paths": {"field along a": 7.01, "field along c": 20.7, "mean": 11.6}, "equal_relaxation_times": {"field along a": 11.4, "field along c": 22.7, "mean": 15.1}}, "LAK": {"equal_mean_free_paths": {"field along a": 8.21, "field along c": 21.4, "mean": 12.6}, "equal_relaxation_times": {"field along a": 11.6, "field along c": 20.5, "mean": 14.6}}, "HSE06": {"equal_mean_free_paths": {"field along a": 7.26, "field along c": 23.9, "mean": 12.8}, "equal_relaxation_times": {"field along a": 11.0, "field along c": 24.0, "mean": 15.4}}, "r²SCAN with spin–orbit coupling": {"equal_mean_free_paths": {"field along a": 6.99, "field along c": 22.2, "mean": 12.1}, "equal_relaxation_times": {"field along a": 11.1, "field along c": 24.0, "mean": 15.4}}}, "its_mean_for_equal_paths": {"sign": "All 5 methods with a value have it positive, though they share that assumption.", "range_across_methods_1e-10_m3_C": 1.2, "as_percent_of_their_mean_size": 9.8}, "from_that_mean": {"r²SCAN": {"sign": "as of holes", "Hall_density_1e22_per_cm3": 0.506, "Hall_density_per_atom": 0.0884, "Hall_mobility_for_each_nm_of_path_cm2_V_s": 3.72}, "PBEsol": {"sign": "as of holes", "Hall_density_1e22_per_cm3": 0.539, "Hall_density_per_atom": 0.094, "Hall_mobility_for_each_nm_of_path_cm2_V_s": 3.89}, "LAK": {"sign": "as of holes", "Hall_density_1e22_per_cm3": 0.495, "Hall_density_per_atom": 0.0863, "Hall_mobility_for_each_nm_of_path_cm2_V_s": 3.49}, "HSE06": {"sign": "as of holes", "Hall_density_1e22_per_cm3": 0.488, "Hall_density_per_atom": 0.0852, "Hall_mobility_for_each_nm_of_path_cm2_V_s": 3.45}, "r²SCAN with spin–orbit coupling": {"sign": "as of holes", "Hall_density_1e22_per_cm3": 0.517, "Hall_density_per_atom": 0.0902, "Hall_mobility_for_each_nm_of_path_cm2_V_s": 3.62}}, "by_band_in_r²SCAN_for_equal_paths": {"about": "The bands near the Fermi level, upwards in energy, but for those with next to no part. Two that a screw axis sticks together on a face of the zone count as one.", "bands": [{"percent_of_the_conductivity": 4.5, "part_of_the_mean_Hall_coefficient_1e-10_m3_C": 1.97}, {"percent_of_the_conductivity": 95.5, "part_of_the_mean_Hall_coefficient_1e-10_m3_C": 10.4}]}, "magnetoresistance": {"about": "The rise of the resistivity in a field, in % and to no finer than 0.001, for equal paths. It depends only on the field times the path. A mean is over fields and currents along x, y and z. These values have no lab check.", "transverse_mean": {"r²SCAN": {"100 T nm": 2.0, "1000 T nm": 76.0}, "PBEsol": {"100 T nm": 2.1, "1000 T nm": 73.0}, "LAK": {"100 T nm": 2.1, "1000 T nm": 82.0}, "HSE06": {"100 T nm": 2.2, "1000 T nm": 83.0}, "r²SCAN with spin–orbit coupling": {"100 T nm": 2.0, "1000 T nm": 77.0}}, "longitudinal_mean": {"r²SCAN": {"100 T nm": 1.3, "1000 T nm": 44.0}, "PBEsol": {"100 T nm": 1.3, "1000 T nm": 40.0}, "LAK": {"100 T nm": 1.4, "1000 T nm": 45.0}, "HSE06": {"100 T nm": 1.4, "1000 T nm": 47.0}, "r²SCAN with spin–orbit coupling": {"100 T nm": 1.3, "1000 T nm": 44.0}}, "in_r²SCAN_at_100_T_nm": {"field along x": {"current along x": 1.6, "current along y": 2.9, "current along z": 1.1}, "field along y": {"current along x": 2.9, "current along y": 1.6, "current along z": 1.1}, "field along z": {"current along x": 2.0, "current along y": 2.0, "current along z": 0.75}}}, "Fermi_surface": {"r²SCAN": {"rho_lambda_1e-16_ohm_m2": {"along a": 46.5, "along c": 21.1, "mean": 33.2}, "mean_speed_1e5_m_s": 3.66, "ballistic_conductance_1e15_S_m2": {"(0001)": 0.302, "(10-10)": 0.183, "(11-20)": 0.181, "(10-11)": 0.232}}, "PBEsol": {"rho_lambda_1e-16_ohm_m2": {"along a": 38.7, "along c": 20.4, "mean": 29.8}, "mean_speed_1e5_m_s": 3.58, "ballistic_conductance_1e15_S_m2": {"(0001)": 0.319, "(10-10)": 0.213, "(11-20)": 0.211, "(10-11)": 0.257}}, "LAK": {"rho_lambda_1e-16_ohm_m2": {"along a": 54.4, "along c": 21.7, "mean": 36.2}, "mean_speed_1e5_m_s": 3.61, "ballistic_conductance_1e15_S_m2": {"(0001)": 0.288, "(10-10)": 0.161, "(11-20)": 0.159, "(10-11)": 0.212}}, "HSE06": {"rho_lambda_1e-16_ohm_m2": {"along a": 56.3, "along c": 22.0, "mean": 37.1}, "mean_speed_1e5_m_s": 4.0, "ballistic_conductance_1e15_S_m2": {"(0001)": 0.282, "(10-10)": 0.156, "(11-20)": 0.154, "(10-11)": 0.208}}, "r²SCAN with spin–orbit coupling": {"rho_lambda_1e-16_ohm_m2": {"along a": 46.8, "along c": 21.2, "mean": 33.3}, "mean_speed_1e5_m_s": 3.62, "ballistic_conductance_1e15_S_m2": {"(0001)": 0.3, "(10-10)": 0.182, "(11-20)": 0.18, "(10-11)": 0.23}}}, "at_0_K": {"Hall_coefficient_1e-10_m3_C": {"r²SCAN": {"equal_mean_free_paths": {"field along a": 7.02, "field along c": 22.5, "mean": 12.2}, "equal_relaxation_times": {"field along a": 11.4, "field along c": 25.1, "mean": 16.0}}}, "largest_change_of_a_component_with_finer_meshes_and_sheets_in_r²SCAN": {"equal_mean_free_paths": {"1e-10_m3_C": 0.048, "percent_of_the_largest_component": 0.2}, "equal_relaxation_times": {"1e-10_m3_C": 0.047, "percent_of_the_largest_component": 0.2}}}, "copper_calculated_likewise": {"Hall_coefficient_at_295_K_1e-10_m3_C": {"with_the_phonons'_scattering": {"r²SCAN": -0.399, "PBEsol": -0.389, "RPBE": -0.477}, "equal_mean_free_paths": {"r²SCAN": -0.357, "PBEsol": -0.358, "LAK": -0.35, "HSE06": -0.375}, "equal_relaxation_times": {"r²SCAN": -0.452, "PBEsol": -0.453, "LAK": -0.444, "HSE06": -0.472}}, "transverse_magnetoresistance_at_100_T_nm_percent": {"r²SCAN": 0.027, "PBEsol": 0.027, "LAK": 0.027, "HSE06": 0.028}}, "structure_in_r²SCAN": {"conventional_cell": {"lengths_A": [6.2131, 6.2131, 7.8315], "angles_deg": [90.0, 90.0, 120.0]}, "primitive_vectors_A": [[6.2131, 0.0, 0.0], [-3.1066, 5.3807, 0.0], [0.0, 0.0, 7.8315]], "fractional_sites": [["Rh", 0.3177, 0.0, 0.3333], ["Rh", 0.0, 0.3177, 0.6667], ["Rh", 0.6823, 0.6823, 0.0], ["Ge", 0.0704, 0.0, 0.8333], ["Ge", 0.0, 0.0704, 0.1667], ["Ge", 0.9296, 0.9296, 0.5], ["Ge", 0.6129, 0.0, 0.8333], ["Ge", 0.0, 0.6129, 0.1667], ["Ge", 0.3871, 0.3871, 0.5], ["Ge", 0.2221, 0.4828, 0.9479], ["Ge", 0.5172, 0.7393, 0.2813], ["Ge", 0.2607, 0.7779, 0.6146], ["Ge", 0.4828, 0.2221, 0.0521], ["Ge", 0.7393, 0.5172, 0.7187], ["Ge", 0.7779, 0.2607, 0.3854]]}, "notes_on_the_results": {"doubts": ["In r²SCAN its ρλ differs 2.2-fold between directions, so a polycrystal's Hall coefficient can lie far from this mean."]}, "run_times": ["r²SCAN relaxation of the crystal, with a search for lower electronic states, in our DFT code (15 atoms): 299 s on 32 vCPUs (AMD EPYC).", "r²SCAN Fermi sheets at 295 K, with their orbits in a magnetic field, in our DFT code (15 atoms): 354 s on 16 vCPUs (Intel Xeon).", "r²SCAN Fermi sheets at 0 K, with their orbits in a magnetic field, in our DFT code, 2 runs (15 atoms): 99 to 124 s each on 16 vCPUs (AMD EPYC, Intel Xeon).", "PBEsol Fermi sheets at 295 K, with their orbits in a magnetic field, in our DFT code (15 atoms): 91 s on 16 vCPUs (AMD EPYC).", "LAK Fermi sheets at 295 K, with their orbits in a magnetic field, in our DFT code (15 atoms): 131 s on 16 vCPUs (Intel Xeon).", "HSE06 Fermi sheets at 295 K, with their orbits in a magnetic field, in our DFT code (15 atoms): 329 s on 16 vCPUs (Intel Xeon).", "r²SCAN with spin–orbit coupling Fermi sheets at 295 K, with their orbits in a magnetic field, in our DFT code, in which at least one calculation stopped for want of memory: 264 s on 16 vCPUs (AMD EPYC).", "r²SCAN with spin–orbit coupling Fermi sheets at 295 K, with their orbits in a magnetic field, in our DFT code (15 atoms): 304 s on 16 vCPUs (Intel Xeon).", "r²SCAN with spin–orbit coupling Fermi sheets at 295 K, for the sum over their triangles, in our DFT code (15 atoms): 204 s on 16 vCPUs (Intel Xeon)."]}